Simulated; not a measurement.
{"formula": "Co2NbGa", "space_group": "Fm-3m", "property": "surface energy and work function", "of": {"face": "(1 0 0)", "termination": "half a plane of Co, with NbGa at 1.48 Å beneath it as cut"}, "method": {"name": "r²SCAN on a slab", "program": "dft", "known_error": "In our r²SCAN tests on four faces of Fe and Ni, work functions were 0.25 to 1.0 eV too low, and Fe's mean surface energy matched measurement; other magnets' are untested."}, "notes": ["The slab was started in the crystal's magnetic order, and no other was tried at the face.", "The surface stress is rough: in our test on one face of a metal, it went from 0.8 to 1.9 N/m with the mesh and the thickness.", "The moments are sizes, for each element's outermost atoms, however deep those lie. Each is within a sphere whose radius is about 0.4 of its atom's shortest bond, so a change in that bond at the face changes the value by that alone.", "The cut leaves half of one plane on each side, and a face that ends in a whole plane can have very different values.", "The cut breaks 22.8 Co–Co (2.96 Å), 22.8 Co–Ga (2.56 Å), 22.8 Co–Nb (2.56 Å) and 11.4 Nb–Ga (2.96 Å) bonds per nm², for the two new faces together.", "The slab is bare and stoichiometric. A learned potential (PET-OMat) chose its cut and starting positions, from which r²SCAN relaxed it. A reconstruction may have been missed, and no other thickness was tried.", "The remaining notes are on the crystal's structure and ground state.", "r²SCAN can give a metal moments that are too large, or that the real one lacks, and can choose the wrong order."], "values": {"surface_energy_J_per_m2": 2.89, "work_function_eV": 4.14, "tensile_surface_stress_averaged_over_directions_N_per_m": 3.0, "outer_atoms_move_out_from_slab_middle_A": {"Co": -0.24}, "moment_within_spheres_of_topmost_atoms_μB": {"Co": 1.04}, "their_moment_within_spheres_in_the_crystal_μB": {"Co": 1.18}}, "structure": {"cell": {"a": 5.924}, "sites": [["Co", "8c", 0.25, 0.25, 0.25], ["Nb", "4a", 0, 0, 0], ["Ga", "4b", 0.5, 0.5, 0.5]], "relaxed_in": "r²SCAN", "starting_structure": "a measured one from the Crystallography Open Database", "slab": {"atoms": 32, "thickness_A": 11.8, "surface_cell": {"a": 5.92, "b": 5.92, "gamma": 90.0}}}, "ground_state": {"method": "r²SCAN", "program": "dft", "energy_above_hull_meV_per_atom": 0, "magnetic_order": "ferromagnetic"}, "notes_on_the_results": {"notes": ["Another cut of this face gives 2.81 J/m², as the mean of its two sides."]}, "run_times": {"this_property": ["The learned potential PET-OMat, first guess at the structure, which DFT may not use (4 atoms): 7 s on 4 vCPUs (Intel Xeon).", "The learned potential PET-OMat, screening and relaxations of candidate slabs, 3 runs (at most 96 atoms): from 16 s (1 face) to 65 s (7 faces) on 16 vCPUs, summing to 98 s.", "r²SCAN relaxation in a fixed cell, 5 runs (spin-polarised, cell with vacuum): from 25 s (12 atoms, 81 k-points, 5 steps) to 98 s (32 atoms, 49 k-points, 5 steps) on 16 vCPUs (AMD EPYC), summing to 4.6 min.", "r²SCAN single point, 7 runs (spin-polarised): from 21 s (12 atoms, 169 k-points, cell with vacuum) to 2.1 min (32 atoms, 100 k-points, cell with vacuum) on 16 vCPUs (AMD EPYC), summing to 6.5 min.", "r²SCAN single point, 3 runs (4 atoms, spin-polarised): from 50 s (3,211 k-points) to 1.7 min (4,030 k-points) on 4 vCPUs (AMD EPYC), summing to 3.5 min.", "Together these used 3.6 vCPU-hours.", "These runs were for 5 cuts of its faces together."]}}